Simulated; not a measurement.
{"formula": "InTiSbO6", "space_group": "P-31c", "property": "elastic stiffness", "method": {"name": "r²SCAN, from the stresses under strains of about 1% with the atoms relaxed, at 0 K", "program": "dft", "known_error": "In our tests of r²SCAN on semiconductors and insulators without moments, the bulk modulus was typically 6% from the measured one (167 crystals), and the shear modulus 4%, mostly too high (57)."}, "notes": ["The constants are the independent ones, in Voigt's notation, with x along a and y in the plane of a and b.", "The first three moduli are a polycrystal's, as Hill's means of Reuss's and Voigt's bounds, and they give the sound speeds and the Debye temperature. The hydrostatic bulk modulus is a single crystal's, in the limit of zero pressure. The minimum conductivity is Cahill's estimate of what vibrations alone would carry in the same solid fully disordered, at high temperature, and isn't the crystal's.", "An elastically stable crystal can still have unstable vibrations.", "The values leave out spin–orbit coupling.", "The remaining notes are on the crystal's structure and ground state.", "In a wide-gap oxide of Ti, V, Nb, Ta, Mo or W, the gap in r²SCAN is typically 0 to 15% below the measured edge of absorption, by our tests."], "structure": {"cell": {"a": 5.147, "c": 9.165}, "sites": [["In", "2b", 0, 0, 0], ["Ti", "2c", "1/3", "2/3", 0.25], ["Sb", "2d", "2/3", "1/3", 0.25], ["O", "12i", 0.0027, 0.3555, 0.1345]], "relaxed_in": "r²SCAN", "starting_structure": "a calculated one from the Alexandria database"}, "values": {"bulk_modulus_GPa": 177, "shear_modulus_GPa": 80.7, "young_modulus_GPa": 210, "poisson_ratio": 0.3, "elastically_stable": true, "elastic_constants_GPa": {"C11": 330, "C12": 152, "C13": 116, "C33": 212, "C44": 78.2, "C15": 4.9}, "density_g_per_cm3": 6.01, "hydrostatic_bulk_modulus_GPa": 171, "bulk_modulus_bounds_GPa": [171, 183], "shear_modulus_bounds_GPa": [79.8, 81.7], "universal_anisotropy_index": 0.19, "bulk_over_shear_modulus": 2.19, "young_moduli_along_x_y_z_GPa": [237, 237, 157], "linear_compressibilities_along_x_y_z_per_TPa": [1.27, 1.27, 3.31], "longitudinal_sound_speed_km_per_s": 6.88, "transverse_sound_speed_km_per_s": 3.67, "mean_sound_speed_km_per_s": 4.1, "debye_temperature_K": 537, "minimum_lattice_thermal_conductivity_W_per_m_K": 1.5}, "ground_state": {"method": "r²SCAN", "program": "dft", "energy_above_hull_meV_per_atom": 48, "magnetic_order": "none"}, "run_times": {"this_property": ["r²SCAN relaxation in a fixed cell for the elastic constants, 4 runs (18 atoms, 144 k-points): from 14 s (4 steps) to 20 s (5 steps) on 16 vCPUs (AMD EPYC), summing to 68 s."]}}